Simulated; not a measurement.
{"formula": "MnPd3", "space_group": "I4/mmm", "property": "electric field gradients and quadrupole couplings", "method": {"name": "r²SCAN", "program": "our DFT code", "known_error": "In our tests on 74 crystals, none a known magnet or with a U, 83 quadrupole couplings lay typically 10% from the measured ones, but small ones can be far off, and in four salts with nearly degenerate d orbitals Fe's Mössbauer splittings were mostly 1.6 to 3 times too large."}, "notes": ["The gradients are for atoms at rest. Vzz is the tensor's principal value of largest size. A coupling is the size of eQVzz/h, for the isotope's tabulated quadrupole moment Q (Stone, IAEA, INDC(NDS)-0833, 2021). A site's number counts its element's sites in the structure's order.", "The gradients are those of the magnetic state, whose order, uneven filling of the orbitals or slight distortion can give a site a gradient or an asymmetry that the structure's symmetry forbids. Where it makes a site's atoms differ, the largest is given. An NQR line leaves out the hyperfine field of that order, which would split it.", "The remaining notes are on the crystal's structure and ground state.", "A crystal with this formula and space group has been made, but this one began from another, predicted structure, and needn't have the same arrangement of atoms.", "r²SCAN can give a metal moments that are too large, or that the real one lacks, and can choose the wrong order."], "caution": "Some of these results are doubtful; see the notes after them.", "structure": {"cell": {"a": 3.909, "c": 7.81}, "sites": [["Mn", "2a", 0, 0, 0], ["Pd", "2b", 0, 0, 0.5], ["Pd", "4d", 0, 0.5, 0.25]], "relaxed_in": "r²SCAN", "starting_structure": "a calculated one from the Alexandria database"}, "values": {"sites": {"Mn": {"Vzz_1e21_V_per_m2": -0.08, "asymmetry": 0.0, "Vzz_axis": "along c", "isotope": "55Mn", "quadrupole_coupling_size_MHz": 0.675, "highest_NQR_line_MHz": 0.203}, "Pd1": {"Vzz_1e21_V_per_m2": -3.97, "asymmetry": 0.0, "isotope": "105Pd", "quadrupole_coupling_size_MHz": 63.4, "highest_NQR_line_MHz": 19.0}, "Pd2": {"Vzz_1e21_V_per_m2": 0.97, "asymmetry": 0.0, "isotope": "105Pd", "quadrupole_coupling_size_MHz": 15.5, "highest_NQR_line_MHz": 4.66}}}, "ground_state": {"method": "r²SCAN", "program": "our DFT code", "energy_above_hull_meV_per_atom": 15, "magnetic_order": "antiferromagnetic"}, "notes_on_the_results": {"notes": ["At Mn, a coarser mesh of k-points changes the gradient by 10%.", "By Löwdin's projections, Mn's d orbitals hold 5.39 electrons, and dxy + dx²−y² − (dxz + dyz)/2 − dz² is 0.00, with z along the axis of Vzz. These counts move charge from anions to cations, so they compare only between sites with like neighbours, and to about 0.03 electron. A positive imbalance makes Vzz more positive, but uneven p orbitals, which aren't counted, often outweigh it.", "The gradient at Pd1 and Pd2 is what is left of large parts that cancel. In our repeats of gradients over 0.3 × 10²¹ V/m² that passed our other checks, our DFT code's and VASP's sizes differed by over a quarter at 3 of 36 sites of Pd and 12 of 55 of Pt.", "At Pd1 and Pd2, a coarser mesh of k-points may change the gradient by up to a quarter, or by 0.04 × 10²¹ V/m² where it is small.", "The remaining notes are on the crystal's structure and ground state.", "The crystal lies 15 meV per atom above another structure of this formula, a measured one (COD 1523902) in space group I4/mmm too but with its atoms arranged differently."]}, "run_times": {"this_property": ["Our DFT code, r²SCAN single point with electric field gradients, 2 runs (8 atoms, spin-polarised): 17 s (1,536 k-points) and 36 s (3,150 k-points) on 16 vCPUs (AMD EPYC).", "Our DFT code, r²SCAN single point (8 atoms, 810 k-points, spin-polarised): 37 s on 4 vCPUs (AMD EPYC).", "Together these used 17 vCPU-minutes."]}}